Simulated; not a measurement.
{"formula": "K2Eu2BiSb", "space_group": "P4mm", "property": "band gap", "method": {"name": "HSE06, without phonons or spin–orbit coupling", "program": "our DFT code", "known_error": "In our tests on three rock-salt chalcogenides of divalent europium, HSE06's gap was 1 to 1.5 eV narrower than the measured one, and we have no test on its other compounds."}, "notes": ["The least direct gap is taken within one spin.", "With divalent europium this gap depends on the code: VASP's is usually about 0.3 eV narrower than our DFT code's.", "Spin–orbit coupling, which is left out, may narrow or close this gap.", "In our tests on 266 insulators with bismuth, it took 0.45 eV off the gap in the median, and up to 1.7.", "HSE06 with spin–orbit coupling isn't set up here for magnets.", "The remaining notes are on the crystal's structure and ground state.", "r²SCAN can make the volume of a compound of divalent Eu 5% too small.", "r²SCAN puts europium's filled 4f states too high, so the real gap may be much wider than r²SCAN's.", "r²SCAN+rVV10 can choose the wrong magnetic order, or give one to a crystal that really has none."], "caution": "The crystal's structure or ground state is in some doubt; see the notes after the results.", "values": {"band_gap_eV": 1.42, "gap_type": "indirect, but nearly direct", "valence_top_at": "Z", "conduction_bottom_at": "M", "least_direct_gap_eV": 1.44, "least_direct_gap_at": "M", "band_gap_with_spin_orbit_eV": null}, "structure": {"cell": {"a": 5.427, "c": 8.508}, "sites": [["K", "1a", 0, 0, 0], ["K", "1b", 0.5, 0.5, 0.2575], ["Eu", "2c", 0.5, 0, 0.6343], ["Bi", "1a", 0, 0, 0.4132], ["Sb", "1b", 0.5, 0.5, 0.8442]], "relaxed_in": "r²SCAN+rVV10", "starting_structure": "a calculated one from the Open Quantum Materials Database"}, "ground_state": {"method": "r²SCAN+rVV10", "program": "our DFT code", "energy_above_hull_meV_per_atom": 66, "band_gap_eV": 0.18, "band_gap_with_spin_orbit_eV": 0.0, "magnetic_order": "ferromagnetic", "kind_of_order_is_decided_in_this_method": false}, "notes_on_the_results": {"notes": ["Both edges belong to the majority spin.", "The remaining notes are on the crystal's structure and ground state.", "The magnetic order is undecided, since the lowest states are too close to rank with confidence.", "The gap depends on the order: in r²SCAN+rVV10 and on the same k-points, another state, with opposed spins and no net moment, has a gap that is 0.09 eV wider."]}, "run_times": {"this_property": ["Our DFT code, HSE06 single point with band energies (6 atoms, 32 k-points, bands at 2 k-points, spin-polarised): 55 s on 16 vCPUs (Intel Xeon)."]}}